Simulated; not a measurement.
{"material": "amorphous ZrO₂", "defect": "interstitial Zn", "method": "These results are calculated by density functional theory, in the hybrid HSE06 unless a key names another functional. The film is modelled by 6 periodic cells, with no surface, which were chosen from 12 for a low energy and a wide gap. First the learned potential PET-MAD-S 1.6 quenched them from the melt at about 70 K/ps, with springs to keep hot anions from pairing. r²SCAN then aged each by keeping whichever of over 100 local disturbances lowered it, and r²SCAN+rVV10 relaxed it to zero stress. Plain r²SCAN then relaxed its atoms once more. Each site is a random hollow of a cell. The film only relaxes about the defect, and isn't melted or annealed with it, so an impurity that was there during growth may be bonded otherwise. The search can move the defect by a bond or more, and to another place at each charge. Our plane-wave PAW DFT code relaxed each charge at fixed volume and spin, first in r²SCAN (500 eV) from distorted starts and from the neighbouring charges' structures, and then in HSE06 (450 eV) from the best of those, at Γ. Spin–orbit coupling and zero-point motion are left out. Charged cells have Kumagai and Oba's correction, and vertical levels that of Gake et al., both in our own code, with the film's dielectric constants from perturbation theory in r²SCAN, at Γ in one to three of its cells.", "known_error": "In our tests, mostly on vacancies, H and main-group guests in oxides and nitrides, a site's thermodynamic level in HSE06 moved by 0.05 eV in VASP at the same structures (root mean square), by 0.2 in a cell four times as large, and by 0.2 with 60% more starts, which moved a mean of six sites by 0.1. Most hardly moved, and a few by 1 eV or more. Those starts moved HSE06's vertical levels by 0.4 eV, and formation energies in both HSE06 and r²SCAN by 0.2, apart from two sites in Si₃N₄. Where we compared them, HSE06's gaps of such cells lay from about 1.5 eV under measured ones (SiO₂ and AlN) to about 1 over (Nb₂O₅), so whether a level near an edge is in a real film's gap isn't settled.", "check_against_measurements": "In HSE06, eleven vertical levels in amorphous oxides were 0.9 eV from measured absorption, photoemission and detrapping energies (root mean square), which misses our bar of 0.6, though an absorption also has the attraction that these leave out. The error in a change was 1.2 eV, against 2.1 for predicting none. HSE06's thermodynamic levels in two silicate glasses failed against redox potentials in melts: under 80% of pairs were in order, and changes were worse than predicting none. A melt compensates each charge and these cells don't, and the errors follow the defect's charge, by about 1 eV for each unit.", "definitions": "A level is the Fermi level at which two relaxed charges are equal in energy, whatever barrier lies between them. A vertical level keeps the atoms of its first charge, and has no attraction between electron and hole. Each method's edges are its own highest filled and lowest empty levels of the same cell with nothing added. They can be tail states, and they and the film's own traps can lie on the miscoordinated atoms that a fast quench leaves. U is the level at which a charge gains an electron less that at which it loses one. It is given only at sites where every carrier is on or beside the defect, and the spin on the Zn changes in both steps with no bond between anions made or broken, so its mean needn't be the difference of the mean levels. A carrier counts as spread if under about half of it lies in a sphere of 15 atoms' volume. So small a cell can't hold a shallow, hydrogen-like state. A state with no unpaired electron is spin-restricted. Each method has its own state of each charge, which is the lowest that it found, except that one with a spread carrier has to be 0.7 eV lower to count, and one with a carrier trapped elsewhere 0.5 eV. Charges that weren't tried can be lower, as the film itself can trap further carriers. A bond is any contact within 0.45 Å of the covalent radii's sum that no third atom bridges at over 80°. Formation energies have the Fermi level at the method's own valence edge, and exchange atoms with hcp Zn. They leave out what the glass itself gained, where undoing the defect shows a gain. If the Zn held all the change, its formal valence would be the charge. An atom's spin or share is that in its Voronoi cell.", "charges_tried": ["+2", "+1", "0"], "site": "6 of 6", "place_angstrom": [5.95, 9.42, 11.32], "the_host_cells_atoms_by_number_of_bonds_in_r2scan": {"O": {"2": 3, "3": 46, "4": 23}, "Zr": {"5": 1, "6": 15, "7": 19, "8": 1}}, "structure_before_relaxing_made_from_the_r2scan_host": {"lattice_angstrom": [[10.994, 0.081, 0.074], [0.081, 10.905, 0.126], [0.074, 0.126, 11.398]], "positions_angstrom": {"O1": [4.86, 6.27, 2.72], "O2": [1.33, 9.78, 9.16], "O3": [1.56, 4.63, 2.19], "O4": [8.63, 9.08, 5.44], "O5": [1.15, 8.59, 0.86], "O6": [3.17, 3.55, 7.18], "O7": [1.29, 1.63, 1.76], "O8": [3.25, 0.79, 4.55], "O9": [8.78, 1.88, 11.35], "O10": [1.94, 6.89, 8.3], "O11": [4.23, 0.2, 7.14], "O12": [4.74, 4.0, 4.58], "O13": [1.36, 8.25, 5.72], "O14": [10.68, 7.02, 3.38], "O15": [9.12, 9.49, 0.29], "O16": [6.85, 5.17, 5.95], "O17": [9.93, 2.84, 2.06], "O18": [4.96, 5.86, 8.53], "O19": [7.55, 9.6, 9.31], "O20": [2.74, 5.62, 5.71], "O21": [7.05, 10.8, 6.62], "O22": [7.15, 7.21, 10.56], "O23": [6.08, 8.7, 4.34], "O24": [2.41, 1.27, 8.63], "O25": [8.53, 10.79, 3.04], "O26": [8.61, 3.41, 7.22], "O27": [5.68, 0.13, 3.44], "O28": [7.58, 5.42, 1.07], "O29": [0.25, 1.06, 4.26], "O30": [7.29, 3.99, 10.38], "O31": [9.87, 10.48, 9.27], "O32": [3.7, 9.11, 5.3], "O33": [3.99, 8.4, 8.26], "O34": [10.1, 6.32, 1.08], "O35": [4.88, 6.81, 5.82], "O36": [9.74, 4.17, 11.08], "O37": [2.22, 6.03, 0.09], "O38": [5.79, 3.35, 7.77], "O39": [5.4, 1.76, 5.48], "O40": [8.26, 4.4, 3.23], "O41": [3.13, 10.69, 11.05], "O42": [10.56, 3.95, 4.82], "O43": [4.65, 7.76, 10.76], "O44": [3.84, 3.52, 2.21], "O45": [0.65, 4.57, 8.17], "O46": [1.56, 3.14, 10.99], "O47": [7.77, 1.54, 8.84], "O48": [0.28, 0.12, 0.01], "O49": [0.97, 2.34, 6.91], "O50": [8.19, 2.13, 5.07], "O51": [9.76, 0.25, 6.69], "O52": [10.43, 7.45, 10.1], "O53": [6.68, 10.76, 0.66], "O54": [9.17, 5.47, 8.89], "O55": [4.88, 5.27, 11.4], "O56": [10.93, 6.08, 6.26], "O57": [7.51, 7.74, 2.2], "O58": [3.2, 4.48, 9.71], "O59": [2.13, 3.36, 4.54], "O60": [9.99, 8.19, 7.39], "O61": [2.49, 6.91, 3.2], "O62": [8.65, 6.5, 4.8], "O63": [4.62, 2.54, 10.69], "O64": [10.85, 9.64, 4.29], "O65": [10.77, 2.22, 9.39], "O66": [2.59, 9.57, 2.97], "O67": [6.43, 2.47, 2.07], "O68": [5.2, 10.3, 9.78], "O69": [3.85, 0.82, 1.68], "O70": [1.78, 10.8, 6.7], "O71": [5.13, 8.7, 1.71], "O72": [6.96, 8.06, 7.41], "Zr73": [1.81, 3.17, 8.94], "Zr74": [4.86, 4.76, 6.45], "Zr75": [8.81, 6.31, 2.68], "Zr76": [0.59, 2.77, 3.28], "Zr77": [10.78, 2.15, 0.3], "Zr78": [8.27, 11.0, 10.63], "Zr79": [2.06, 10.68, 1.35], "Zr80": [8.59, 9.63, 7.56], "Zr81": [4.85, 0.69, 11.36], "Zr82": [5.99, 8.37, 9.26], "Zr83": [1.09, 4.3, 6.12], "Zr84": [8.92, 3.3, 9.26], "Zr85": [1.01, 6.73, 1.73], "Zr86": [5.31, 10.55, 5.5], "Zr87": [2.97, 1.64, 6.38], "Zr88": [1.74, 10.13, 4.79], "Zr89": [10.83, 6.56, 8.28], "Zr90": [9.38, 0.24, 4.6], "Zr91": [4.16, 8.17, 3.35], "Zr92": [8.58, 4.17, 5.24], "Zr93": [4.9, 2.08, 3.3], "Zr94": [6.91, 7.29, 5.61], "Zr95": [7.09, 1.93, 6.89], "Zr96": [8.93, 6.11, 10.81], "Zr97": [6.99, 9.75, 2.47], "Zr98": [0.28, 0.51, 7.99], "Zr99": [10.95, 9.33, 10.79], "Zr100": [10.35, 7.87, 5.25], "Zr101": [8.01, 3.36, 1.32], "Zr102": [3.33, 10.3, 8.94], "Zr103": [2.94, 4.11, 0.49], "Zr104": [3.01, 7.53, 6.56], "Zr105": [3.26, 4.99, 3.58], "Zr106": [5.44, 4.09, 9.67], "Zr107": [3.37, 6.56, 9.74], "Zr108": [5.81, 6.78, 0.9], "Zn109": [5.95, 9.42, 11.32]}}, "gap_in_hse06_ev": 5.24, "gap_in_r2scan_ev": 4.07, "levels": [{"charges": "+2/+1", "above_valence_edge_in_hse06_ev": 4.64, "below_conduction_edge_in_hse06_ev": 0.6, "above_valence_edge_in_r2scan_ev": 3.83}, {"charges": "+1/0", "above_valence_edge_in_hse06_ev": 3.89, "below_conduction_edge_in_hse06_ev": 1.35, "above_valence_edge_in_r2scan_ev": 3.02}, {"charges": "+2/0", "above_valence_edge_in_hse06_ev": 4.26, "below_conduction_edge_in_hse06_ev": 0.98, "above_valence_edge_in_r2scan_ev": 3.42}], "vertical_levels": [{"from_charge": "0", "to_charge": "+1", "above_valence_edge_in_hse06_ev": 2.63, "below_conduction_edge_in_hse06_ev": 2.61}], "u_by_charge_in_hse06_ev": {"+1": -0.75}, "states_in_hse06": [{"charge": "+2", "unpaired_electrons": 0, "lowest_of_the_charges_tried_at_fermi_levels": "below 4.26 eV", "formation_energy_in_r2scan_ev": -4.05, "correction_included_in_hse06_ev": 0.6, "bonds_of_the_added_Zn": "O at 1.94, O at 1.98, O at 1.98, O at 2.01, O at 2.19 Å", "unpaired_electrons_tried_in_either_method": [0], "starts": {"HSE06": 1, "r²SCAN": 10}, "largest_force_ev_per_angstrom": 0.019, "relaxed_positions_of_atoms_that_moved_over_0.15_angstrom": {"O2": [1.32, 9.9, 9.03], "O5": [0.91, 8.65, 0.99], "O9": [8.77, 1.72, 11.31], "O15": [9.13, 9.4, 0.15], "O18": [5.07, 6.02, 8.65], "O19": [7.26, 9.55, 9.22], "O22": [7.26, 7.0, 10.51], "O30": [6.97, 3.52, 10.52], "O33": [4.08, 8.5, 8.41], "O34": [10.16, 6.17, 1.15], "O36": [9.48, 4.08, 11.13], "O37": [2.28, 6.23, 0.17], "O41": [2.99, 9.93, 11.07], "O43": [4.91, 7.84, 10.78], "O46": [1.38, 3.38, 10.94], "O48": [0.37, 0.14, -0.13], "O53": [6.65, 10.61, 0.71], "O58": [3.11, 4.76, 9.64], "O63": [4.17, 2.88, 10.73], "O67": [6.29, 2.36, 1.85], "O68": [5.01, 11.19, 10.17], "O69": [3.89, 0.75, 1.42], "O70": [1.69, 10.95, 6.57], "O72": [7.21, 7.84, 7.33], "Zr78": [8.19, 10.86, 10.56], "Zr81": [5.32, 1.54, 11.65], "Zr82": [6.16, 7.86, 9.07], "Zr84": [8.78, 3.19, 9.3], "Zr93": [4.8, 2.09, 3.44], "Zr102": [3.39, 10.46, 9.08], "Zr106": [5.31, 4.2, 9.66], "Zr107": [3.33, 6.77, 9.83], "Zr108": [5.89, 6.66, 0.99], "Zn109": [4.9, 9.68, 11.5]}}, {"charge": "+1", "unpaired_electrons": 1, "carriers": "on or beside the defect", "formation_energy_in_r2scan_ev": -0.22, "correction_included_in_hse06_ev": 0.23, "bonds_of_the_added_Zn": "O at 1.97, O at 1.97, O at 2.02, O at 2.02 Å", "atoms_with_most_spin": [{"atom": "Zr82", "spin": 0.28, "from_the_added_atom_angstrom": 2.9, "bonds": "O at 2.03, O at 2.04, O at 2.07, O at 2.23, O at 2.27, O at 2.28 Å"}, {"atom": "Zn109", "spin": 0.2}, {"atom": "Zr102", "spin": 0.14, "from_the_added_atom_angstrom": 3.0, "bonds": "O at 2.00, O at 2.05, O at 2.05, O at 2.09, O at 2.17 Å"}], "other_minima": [{"uncorrected_energy_over_this_in_hse06_ev": -0.34, "unpaired_electrons": 1, "carriers": "some trapped elsewhere in the film"}], "unpaired_electrons_tried_in_either_method": [1], "starts": {"HSE06": 2, "r²SCAN": 18}, "largest_force_ev_per_angstrom": 0.009, "relaxed_positions_of_atoms_that_moved_over_0.15_angstrom": {"O15": [9.03, 9.58, 0.21], "O16": [6.79, 5.13, 5.81], "O18": [5.05, 5.95, 8.68], "O19": [7.37, 9.52, 9.18], "O27": [5.77, 0.23, 3.57], "O30": [7.16, 3.8, 10.37], "O36": [9.59, 4.14, 11.12], "O39": [5.29, 1.75, 5.64], "O41": [3.57, 10.66, 11.1], "O46": [1.41, 3.3, 10.98], "O47": [8.02, 1.51, 8.64], "O48": [0.48, 0.13, -0.11], "O53": [6.58, 10.51, 0.85], "O57": [7.53, 7.67, 2.36], "O58": [3.11, 4.64, 9.65], "O63": [4.2, 2.85, 10.84], "O67": [6.31, 2.39, 1.78], "O68": [6.05, 11.8, 10.19], "O69": [3.86, 0.9, 1.84], "O72": [7.1, 7.91, 7.31], "Zr78": [7.97, 11.04, 10.47], "Zr79": [2.21, 10.72, 1.29], "Zr81": [5.28, 1.46, 11.8], "Zr82": [6.08, 7.94, 9.11], "Zr93": [4.72, 2.03, 3.47], "Zr97": [7.05, 9.69, 2.65], "Zr99": [10.82, 9.41, 10.81], "Zr108": [5.83, 6.62, 1.0], "Zn109": [5.19, 9.58, 11.33]}}, {"charge": "0", "unpaired_electrons": 0, "carriers": "on or beside the defect", "lowest_of_the_charges_tried_at_fermi_levels": "above 4.26 eV", "formation_energy_in_r2scan_ev": 2.8, "bonds_of_the_added_Zn": "O at 2.01, O at 2.07, O at 2.08, O at 2.14, Zr at 2.69 Å", "other_minima": [{"uncorrected_energy_over_this_in_hse06_ev": 0.16, "unpaired_electrons": 0}, {"uncorrected_energy_over_this_in_hse06_ev": 0.5, "unpaired_electrons": 2, "carriers": "some trapped elsewhere in the film"}], "unpaired_electrons_tried_in_either_method": [0, 2], "starts": {"HSE06": 3, "r²SCAN": 32}, "largest_force_ev_per_angstrom": 0.04, "relaxed_positions_of_atoms_that_moved_over_0.15_angstrom": {"O11": [4.28, 0.07, 7.29], "O15": [8.99, 9.7, 0.2], "O19": [7.37, 9.61, 9.15], "O30": [7.27, 4.08, 10.24], "O36": [9.61, 4.14, 11.15], "O39": [5.31, 1.73, 5.63], "O41": [3.54, 10.77, 11.2], "O43": [4.65, 7.52, 10.83], "O46": [1.32, 3.4, 10.97], "O47": [8.05, 1.5, 8.6], "O48": [0.42, 0.15, -0.03], "O53": [6.53, 10.57, 0.75], "O55": [4.93, 5.07, 11.5], "O63": [4.0, 2.7, 11.04], "O67": [6.27, 2.41, 1.83], "O68": [6.17, 12.57, 10.32], "O69": [3.75, 0.96, 2.01], "O72": [7.03, 7.99, 7.29], "Zr78": [7.94, 11.12, 10.46], "Zr81": [5.19, 1.39, 11.96], "Zr82": [6.04, 8.02, 9.13], "Zr87": [3.04, 1.59, 6.56], "Zr93": [4.7, 2.09, 3.56], "Zr99": [10.8, 9.43, 10.82], "Zr102": [3.37, 10.29, 9.09], "Zr106": [5.38, 3.7, 9.79], "Zr108": [5.79, 6.53, 0.93], "Zn109": [5.11, 9.52, 11.16]}}]}